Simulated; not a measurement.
{"formula": "Ba2MgPt4Zn3", "space_group": "P-4m2", "property": "orbital make-up of the electronic states", "method": {"name": "r²SCAN, with Löwdin's projections of the states", "program": "our DFT code", "known_error": "In our tests on 61 crystals, our DFT code and VASP agreed within 0.05 eV on a centre and 1 point on a share nine times in ten, but another choice of orbitals often changes a share by 10 to 60% of itself, and typically moves a centre by 0.1 eV, or by 0.3 for an early metal's d and 0.7 for a metal's p."}, "notes": ["Our DFT code projects the states on free atoms' orbitals, made orthogonal by Löwdin's method, and our own script averages over energy, so counts and shares are approximate.", "A shell's centre is the mean energy of the middle 80% of its filled states, over all its element's atoms, and its marks are the means around their 10% and 90% points. Its count includes its share of the bonds, so a formally empty shell has one too.", "In our tests against measurement (in arXiv:1505.05245 and arXiv:2007.11150), r²SCAN put the d states of Zn and Cd 1.6 to 3.2 eV too high.", "Energies are from the Fermi level, and states are counted down to −12 eV, or −17 for Ba 5p and Zn 3d. A shell may have gaps between its marks, so its centre is a mean and needn't be a level. Weight in a distant band can pull a mark far out, and the centre too.", "Densities of states are of both spins, and are converged to about 5%, except beside narrow peaks and in dips. Those at the Fermi level are averaged over about 0.1 eV, so beside a steep edge they take in its tail.", "The empty d shell of Ba is projected on for the shares, and not for the counts.", "The d shell of Ba is wide enough to take in part of the neighbours' states, so its weight at the Fermi level can be too high.", "These states are calculated without spin–orbit coupling, which would split Ba 5p and Pt 5d."], "caution": "Some of these results are doubtful; see the notes after them.", "values": {"filled_shells": {"Ba 5p": {"electrons_per_atom": 6.0, "centre_eV": -13.43, "lower_mark_eV": -13.6, "upper_mark_eV": -12.7}, "Pt 5d": {"electrons_per_atom": 9.4, "centre_eV": -3.06, "lower_mark_eV": -4.6, "upper_mark_eV": -2.1}, "Zn 3d": {"electrons_per_atom": 10.0, "centre_eV": -7.28, "lower_mark_eV": -7.4, "upper_mark_eV": -6.9}}, "states_at_the_fermi_level_per_eV_per_atom": 0.33, "mean_states_per_eV_per_atom_in_ranges_from_the_fermi_level": {"−1.5 to 0 eV": 0.32, "−0.3 to 0 eV": 0.23, "0 to 0.3 eV": 0.38, "0 to 1.5 eV": 0.51}, "shares_at_the_fermi_level_percent": {"Ba 5d": 25, "Pt 5d": 21, "Zn 3d": 1, "the rest": 54}, "states_at_the_fermi_level_per_eV_per_atom_of_its_element": {"Ba 5d": 0.41, "Pt 5d": 0.17, "Zn 3d": 0.006}}, "structure": {"cell": {"a": 4.387, "c": 10.904}, "sites": [["Ba", "2g", 0, 0.5, 0.2608], ["Mg", "1a", 0, 0, 0], ["Pt", "1c", 0.5, 0.5, 0.5], ["Pt", "1d", 0, 0, 0.5], ["Pt", "2g", 0, 0.5, 0.8626], ["Zn", "1b", 0.5, 0.5, 0], ["Zn", "2g", 0, 0.5, 0.6217]], "relaxed_in": "r²SCAN", "starting_structure": "a calculated one from the Alexandria database"}, "ground_state": {"method": "r²SCAN", "program": "our DFT code", "energy_above_hull_meV_per_atom": 41, "magnetic_order": "none"}, "notes_on_the_results": {"notes": ["Within 1.5 eV of the Fermi level the density of states, per eV and atom and averaged over about 0.1 eV, is highest (0.68) at +1.35 eV. Within 1.5 eV of the Fermi level it is lowest (0.15) at −0.30 eV.", "The rest of the states lies in shells that aren't named, such as most elements' outer s, or in no orbital, as between the atoms. At the Fermi level it is so large that the named shells are a poor description. Most metals' empty p shells aren't projected on, so their neighbours' counts and shares take in part of that weight."]}, "run_times": {"this_property": ["Our DFT code, r²SCAN single point with density of states, 2 runs (10 atoms, 256 k-points, 1,350-point k-mesh for the density of states): 30 to 33 s each on 16 vCPUs (AMD EPYC).", "Of these, the runs added for the analysis of the shells (methods run: r²SCAN) used 8.0 vCPU-minutes.", "Of these, the runs added for the analysis of the Fermi level (methods run: r²SCAN) used 8.8 vCPU-minutes.", "A calculation may also rest on runs that weren't added for it."]}}